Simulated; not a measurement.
{"property": "XPS core-level shifts at a defect", "host": "4H-SiC", "formula": "SiC", "space_group": "P6_3mc", "defect": "P on a site of C next to an interstitial F", "symbol": "P_C–F_i(0)", "charge": 0, "series": ["Core-level shifts of P in 4H-SiC", "Core-level shifts of F in 4H-SiC", "Core-level shifts of the host's atoms around a guest on a site of C next to an interstitial F in 4H-SiC"], "method": "Every value is calculated by DFT, and not measured, in the plane-wave PAW program VASP 6.6.1. The cell has 160 sites, on a lattice from r²SCAN in our DFT code, with one mean-value k-point, a cutoff of 410 eV and the PAW files C, F, P_GW and Si_GW. The start is the lowest state of this charge in an earlier search of many sites, shapes and spins, in r²SCAN and HSE06. Its relaxation is in the meta-GGA r²SCAN, as a closed shell. That state's bonds, charges and core levels are used to choose at most three atoms, within 5.5 Å of the defect. On that structure, r²SCAN, the screened hybrid HSE06 and the GGA PBEsol give each one's binding energy as the difference of two total energies (ΔSCF), without and with a whole core hole. Its electron leaves the cell, the valence electrons relax, and the atoms and the other core electrons are held. The hole has no spin, and there is no spin–orbit coupling. Such an energy holds a constant of the PAW file, so only its shift is given, from a reference in the same supercell. Our own code aligns each cell with the perfect one by its far atoms' core levels, and takes out the potential of a charged defect's images, as Kumagai and Oba's point charges (Phys. Rev. B 89, 195205) in the crystal's calculated static permittivity. Bader charges are from critic2, with the smooth valence density summed in the whole density's basins, so they can differ from all-electron ones. The warm-ups start from neutral atoms' density, which in a charged cell draws a harmless warning from VASP's mixer (BRMIX).", "definitions": "A positive shift is to a higher binding energy. It's that between two peaks of one sample, with one Fermi level, in the limit of few defects. A defect that moves the Fermi level also moves all the peaks together, which isn't counted. A charged defect's own potential is counted, with no screening by free carriers or by a nearby defect of the other sign. The initial-state part is from the Kohn–Sham core level in the ground state, and the screening part is the rest, which is negative where the electrons screen the hole better than at the reference. The final state is the one that an SCF with a closed shell reached, and there are no satellites, widths or intensities. Few atoms lie beside a dilute defect, so a shift doesn't show that its peak could be seen. A small v is a vacancy.", "lab_check": "This method missed its lab check, whose mark was a mean miss of 25%. On 36 shifts of a host's atom with one or two known bonds changed, r²SCAN's mean miss was 0.63 eV, or 56% of the measured shifts' mean size (59% in HSE06 and 52% in PBEsol). Of the 34 that were measured at 0.3 eV or more, it gave 33 the right sign and 1 almost no shift, but it gave the smaller shift of Si–H in silicon the wrong sign. All are lines of O, C, Si, Ge or As, so no metal's line was checked, and none was measured at a lone defect in a bulk crystal. They are of the same bond at a surface, at an interface or in a film, where its strain, screening and charge differ. Our shift was too large in 13 of the 14 where our defect was charged (mostly O–H), and too small in 15 of the 22 where it was neutral. On 6 shifts between two forms of a guest, mostly in heavily doped or implanted samples, r²SCAN's mean miss was 2.55 eV (89%), with every sign right. Most of that miss is from two shifts in SiO₂ between forms of opposite charge, which it made about 2.5 times too large.", "known_error": "In our tests in r²SCAN, a cell about twice as large moved 35 shifts at 16 charged defects by a mean 0.02 eV (1.5% of their mean size) and at most 0.08, and 12 shifts at 6 neutral ones by a mean 0.04 eV (6%) and at most 0.15, at a deep defect in silicon. A cutoff of 600 eV with harder PAW files for the light elements moved 20 shifts by a mean 0.01 eV (0.7%). Like atoms' core levels in the perfect cells differ by up to 0.04 eV, and mostly by under 0.01, so a shift of under 0.1 eV means little. Searching 61 defects again, with three times the random moves, found a lower state at 7 of their 183 stable charges (4%).", "notes": ["In our tests on a few gas molecules, the frozen core of this PAW file for P made P 2p shifts about 8% larger than all-electron ΔSCF's in PySCF.", "In our tests on a few gas molecules, the frozen core of this PAW file for Si made Si 2p shifts about 10% larger than all-electron ΔSCF's in PySCF with bonds to F or Cl, and about 20% with bonds to O."], "lines": [{"line": "P 2p", "atom": "P1", "which": "the defect's own P", "neighbours_in_r²SCAN": "4 Si at 2.10 to 2.18 Å and 1 F at 2.25 Å", "Bader_charge_in_r²SCAN_e": -1.94, "against": "the line of P_Si(+1) in the same crystal", "shift_eV": {"r²SCAN": -3.56, "HSE06": -3.6, "PBEsol": -3.33}, "agreement_between_methods": "The three methods agree on the sign. They span 0.27 eV, or 8% of their mean size.", "parts_in_r²SCAN_eV": {"initial_state": -3.46, "screening": -0.1}, "alignment_and_images_included_in_r²SCAN_eV": -0.23, "reference_sites_in_r²SCAN": [{"neighbours": "4 C at 1.82 Å", "Bader_charge_e": 2.33}]}, {"line": "F 1s", "atom": "F2", "which": "the defect's own F", "neighbours_in_r²SCAN": "3 Si at 1.88 to 2.01 Å, 1 P at 2.25 Å and 5 C at 2.28 to 2.34 Å", "Bader_charge_in_r²SCAN_e": -0.96, "against": "the line of F_C(+1) in the same crystal", "shift_eV": {"r²SCAN": -2.58, "HSE06": -2.61, "PBEsol": -2.37}, "agreement_between_methods": "The three methods agree on the sign. They span 0.24 eV, or 10% of their mean size.", "parts_in_r²SCAN_eV": {"initial_state": -2.52, "screening": -0.06}, "alignment_and_images_included_in_r²SCAN_eV": -0.23, "reference_sites_in_r²SCAN": [{"neighbours": "2 Si at 1.79 to 1.80 Å", "Bader_charge_e": -0.99}]}, {"line": "Si 2p", "atom": "Si5", "which": "the Si whose bonds the defect changes most, or one of several such, which is on or near a site of its own, 2.0 Å from the nearest part of the defect", "neighbours_in_r²SCAN": "3 C at 1.87 to 1.90 Å, 1 F at 2.01 Å and 1 P at 2.18 Å", "Bader_charge_in_r²SCAN_e": 2.69, "against": "the line of Si on the same kind of site in the perfect crystal", "shift_from_the_mean_line_of_all_its_sites_eV": {"r²SCAN": 0.03, "HSE06": 0.05, "PBEsol": 0.03}, "agreement_between_methods": "The three methods agree that it's within 0.1 eV of zero. They span 0.02 eV.", "parts_in_r²SCAN_eV": {"initial_state": 0.12, "screening": -0.1}, "alignment_and_images_included_in_r²SCAN_eV": 0.11, "reference_sites_in_r²SCAN": [{"share": 0.5, "neighbours": "4 C at 1.88 to 1.89 Å", "Bader_charge_e": 2.74, "shift_from_the_mean_eV": -0.02}, {"is_this_atom's": true, "share": 0.5, "neighbours": "4 C at 1.89 to 1.90 Å", "Bader_charge_e": 2.73, "shift_from_the_mean_eV": 0.02}]}], "structure_in_r²SCAN": {"shape": "One P lies on a 4-fold site of C, with 4 Si at 2.10 to 2.18 Å and 1 F at 2.25 Å. One F lies between the sites, with 3 Si at 1.88 to 2.01 Å, 1 P at 2.25 Å and 5 C at 2.28 to 2.34 Å. Those two atoms are 2.25 Å apart. The site of C that holds P is of kind 1 of 2, which has 4 Si at 1.88 to 1.90 Å in the perfect crystal.", "largest_force_eV_per_Å": 0.02, "triplet_above_the_closed_shell_at_this_structure_and_k_point_eV": 2.91, "nearest_and_most_shifted_atoms": {"columns": "atom, x, y and z (Å from the defect's middle), Bader charge (e), and initial-state shift (eV; C 1s, F 1s, P 2p and Si 2p) from its own site in the perfect crystal, or for one of the defect's own atoms from its reference", "rows": ["P1 0.000 -0.931 0.630 -1.94 -3.46", "F2 0.000 0.931 -0.629 -0.96 -2.52", "Si3 -1.516 1.804 -1.304 +2.76 +0.20", "Si4 1.516 1.808 -1.302 +2.76 +0.21", "Si5 -0.001 -0.853 -1.551 +2.69 +0.12", "Si6 -0.003 -2.906 1.341 +2.68 -0.07", "Si7 -1.745 0.159 1.303 +2.66 +0.05", "Si8 1.748 0.164 1.302 +2.66 +0.06", "C9 -1.626 1.892 0.639 -2.67 -0.15", "C10 1.630 1.900 0.639 -2.67 -0.12", "C11 -0.003 2.783 -1.986 -2.69 -0.48", "C12 1.620 0.012 -2.033 -2.70 -0.32", "C13 -1.619 0.011 -2.039 -2.69 -0.31", "Si14 0.000 2.721 1.232 +2.71 +0.10", "C15 1.560 -3.562 0.592 -2.73 +0.15", "C16 -1.566 -3.573 0.591 -2.73 +0.18", "Si17 -0.002 4.500 -1.319 +2.75 -0.20", "C18 3.085 2.704 -1.927 -2.73 -0.20", "Si19 -3.126 2.741 1.244 +2.76 -0.26", "Si20 3.134 2.756 1.243 +2.76 -0.24"]}, "references": {"F_C(+1)": "One F lies 0.86 Å from a 4-fold site of C, with 2 Si at 1.79 to 1.80 Å. The site of C that holds F is of kind 2 of 2, which has 4 Si at 1.89 Å in the perfect crystal.", "P_Si(+1)": "One P lies on a 4-fold site of Si, with 4 C at 1.82 Å. The site of Si that holds P is of kind 1 of 2, which has 4 C at 1.88 to 1.89 Å in the perfect crystal."}, "primitive_cell_Å": ["3.0779 0.0000 0.0000", "-1.5390 2.6655 0.0000", "0.0000 0.0000 10.0772"], "supercell_matrix": [[0, 4, 0], [2, -1, -1], [-5, -2, 0]], "nearest_image_Å": 12.3}, "run_times": ["r²SCAN relaxation in VASP, with core levels and a triplet's single point, 3 runs (160 to 161 atoms): 224 to 634 s each on 16 vCPUs (AMD EPYC, Intel Xeon).", "r²SCAN relaxation of the perfect cell in VASP, with core levels and Bader charges (160 atoms): 369 s on 16 vCPUs (AMD EPYC).", "r²SCAN single point in VASP, and its Bader charges in critic2, 4 runs (160 to 161 atoms): 179 to 301 s each on 16 vCPUs (AMD EPYC, Intel Xeon).", "r²SCAN single points without a core hole and with each, in VASP, from a semilocal warm-up, 5 runs (160 to 161 atoms): 296 to 752 s each on 16 vCPUs (AMD EPYC).", "HSE06 single point without a core hole, in VASP, from a semilocal warm-up, 4 runs (160 to 161 atoms): 336 to 651 s each on 16 vCPUs (AMD EPYC, Intel Xeon).", "HSE06 single point with a core hole, in VASP, from a semilocal warm-up, 9 runs (160 to 161 atoms): 397 to 860 s each on 16 vCPUs (AMD EPYC).", "PBEsol single points without a core hole and with each, in VASP, from a semilocal warm-up, 5 runs (160 to 161 atoms): 174 to 360 s each on 16 vCPUs (AMD EPYC).", "PBEsol single point without a core hole, in VASP, from a semilocal warm-up (160 atoms): 72 s on 16 vCPUs (AMD EPYC)."]}